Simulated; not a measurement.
{"formula": "InS", "space_group": "Pnnm", "property": "refractive index and optical absorption", "method": {"name": "r²SCAN by independent particles, moved to HSE06's gap, without excitons, local fields, phonons or spin–orbit coupling", "program": "dft", "known_error": "In our tests on 54 crystals with direct gaps over 1.2 eV, it missed the refractive index measured below the gap by 3% on average, while Abbe numbers were about a quarter too high, and absorption near the edge was often only half the measured."}, "notes": ["The onsets share the error of HSE06's gap. In our tests on 150 semiconductors to which it gave 1 to 4 eV, HSE06 missed the measured gap by 0.3 eV on average, and was up to about 1 eV too narrow in ionic ones.", "Coordinates of k are in the reciprocal axes of the conventional cell.", "The remaining notes are on the crystal's structure and ground state.", "The gap in r²SCAN is typically 20 to 30% too narrow, by our tests."], "caution": "Some of these results are doubtful; see the notes after them.", "structure": {"cell": {"a": 4.707, "b": 10.658, "c": 3.963}, "sites": [["In", "4g", 0.124, 0.1194, 0], ["S", "4g", 0.042, 0.6553, 0]], "relaxed_in": "r²SCAN", "starting_structure": "a calculated one from the Materials Project"}, "values": {"refractive_index_at_long_wavelengths": 2.74, "electronic_permittivity": 7.5, "refractive_index_at_589_nm": 3.06, "refractive_index_at_589_nm_by_polarisation": {"along a": 2.91, "along b": 3.41, "along c": 2.83}, "birefringence_at_long_wavelengths": 0.324, "birefringence_at_589_nm": 0.576, "abbe_number": null, "onset_of_direct_absorption_at_1_per_μm_eV": 2.55, "onset_above_band_gap_eV": 0.34, "onset_of_direct_absorption_at_10_per_μm_eV": 2.77, "direct_absorption_at_589_nm_per_μm": 0, "efficiency_of_an_ideal_solar_cell_0.5_μm_thick_by_direct_absorption_percent": 9.6}, "ground_state": {"method": "r²SCAN", "program": "dft", "energy_above_hull_meV_per_atom": 0, "magnetic_order": "none"}, "notes_on_the_results": {"notes": ["Every transition is moved up by 0.43 eV, which makes the least direct gap 2.55 eV, as in HSE06. The band gap in HSE06 is 2.21 eV, and without phonons nothing is absorbed between the two.", "The transition across r²SCAN's least direct gap, at a point near k = (0, 0.27, 0), is allowed: its Kane energy 2|p|²/m is 3.9 eV, as a mean over polarisations (0.00 along a, 12 along b and 0.00 along c).", "Some polarisation reaches 1 per μm at 2.55 eV, and at 2.94 eV all of them do, a spread of 0.39 eV. By axis, it is first reached at 2.61 eV along a, 2.55 eV along b and 2.94 eV along c.", "Up to 10 eV, the mean ε₂, smoothed, has peaks of 11 at 4.3 eV and 10 at 5.5 eV.", "The mean index rises by 0.4919 from 656 to 486 nm, for an Abbe number of 4.2, which doesn't count, since the crystal absorbs at or near those wavelengths.", "Sunlight (AM1.5G) offers 10.5 mA/cm² above the band gap of 2.21 eV, of which a film 500 nm thick on a mirror, with no reflection at its front, absorbs 5.5. With only the radiative loss of a perfect absorber with that gap, a film's efficiency would be 9.6%. That counts only direct absorption. With so indirect a gap a real film also absorbs with a phonon's help, as silicon does, and could be far more efficient.", "The remaining notes are on the crystal's structure and ground state.", "The crystal's relaxation began in space group P2_1/c with 8 atoms in the primitive cell, and ended within 0.03 Å of the higher symmetry of space group Pnnm."]}, "run_times": {"this_property": ["HSE06 single point with band energies (8 atoms, 64 k-points, bands at 6 k-points): 41 s on 16 vCPUs (AMD EPYC).", "r²SCAN single point with independent-particle optics, 2 runs (8 atoms, 80 k-points): 12 s (1 k-point for the optics, 15 empty bands) and 3.2 min (37 empty bands) on 4 vCPUs (AMD EPYC).", "Together these used 24 vCPU-minutes."]}}